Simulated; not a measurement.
{"formula": "GaP", "space_group": "F-43m", "property": "a dopant's or impurity's charge states, levels and formation energy", "of": {"defect": "Sc on Ga's site"}, "series": ["Guests on Ga's site in GaP (F-43m)", "Sc on Ga's site in different crystals"], "results": {"r²SCAN": {"method": {"name": "r²SCAN supercell at one k-point, searched from several starting structures in PBEsol, corrected for its size, and set against HSE06's band edges, with the energies of the states that are stable or nearly so from a larger supercell of 128 atoms", "program": "VASP 6.6.1 for the supercells and the alignment of the band edges, and our DFT code for the host's permittivities, gap in HSE06 and competing phases, with our own scripts for the search, the relaxations and the size correction", "known_error": "As it's run here, against 16 measured levels of s and p elements on a site (12 in Si or Ge), this method was 0.09 eV off on average, or 7% of the gap (34% at worst), where guessing mid-gap is 31% off. That passed our mark. It gave no value for 2 more. The tests of the method as it's run here weren't blind: the calculation, and our rules for which values count, were refined after results on those cases had been seen, though nothing was fitted to them. Formation energies were checked only for 8 interstitial 3d metals in Si, and were 0.43 eV (16%) from measured ones on average, and mostly too low.", "formation_energies": "They are VASP's, all lowered by 0.03 eV, which is our DFT code's difference from it on single points at a charge of 0, each with its own elements. That is because VASP's PAW files here are lighter."}, "values": {"host_band_gap_in_HSE06_eV": 2.26, "stable_charges": [0], "transition_levels": [], "formation_energy_with_fermi_level_at_valence_band_top_eV": {"0": 1.79, "-1": 4.09}, "formation_energy_with_fermi_level_in_mid_gap_eV": 1.79, "growth_for_these_energies": {"favours_the_defect": "most", "chemical_potentials_from_elements_at_0_K_eV": {"Sc": -3.39, "Ga": -1.05}, "in_equilibrium_with": ["solid ScP from the Materials Project"]}}, "bader_charges": {"method": "Bader's partition of r²SCAN's density in our DFT code, on VASP's structures and spins, in units of e. They are usually much smaller than formal charges.", "by_the_cell's_charge": {"0": {"guest": 1.71, "atom_that_it_replaces": 0.92, "nearest_neighbours": [{"element": "P", "count": 4, "mean_charge": -1.13, "in_the_perfect_crystal": -0.92}]}}}, "second_code": {"method": "Our DFT code repeated the stable states in r²SCAN as single points on VASP's structures and spins, with its own PAW files and its own energies of the elements. It then searched each for a lower electronic state, with the spin free and the atoms held. The structures, the band edges, any change in a larger supercell and any hydrogen-like estimate are taken from the first calculation, so those aren't checked.", "formation_energy_from_the_elements_in_mid_gap": {"VASP_eV": -0.53, "dft_eV": -0.56, "difference_as_percent": -5.5}, "search_by_charge": {"0": "It found no state more than 0.05 eV lower."}}}, "HSE06": {"method": {"name": "HSE06 supercell at one k-point, with the atoms relaxed from where r²SCAN left them after a search in PBEsol, and corrected for its size, with r²SCAN's changes of energy in a larger supercell of 128 atoms", "program": "Our DFT code, after the semilocal runs in VASP 6.6.1, with our own scripts for the search, the relaxations and the size correction", "known_error": "As it's run here, against 18 measured levels of s and p elements on a site (13 in Si or Ge), this method was 0.08 eV off on average, or 9% of the gap (36% at worst), and mostly too high, where guessing mid-gap is 32% off. That passed our mark. The tests of the method as it's run here weren't blind: the calculation, and our rules for which values count, were refined after results on those cases had been seen, though nothing was fitted to them."}, "values": {"host_band_gap_eV": 2.26, "stable_charges": [0], "transition_levels": []}}, "DD-RSH-CAM": {"method": {"name": "DD-RSH-CAM supercell at one k-point, with the atoms relaxed from where r²SCAN left them after a search in PBEsol, and corrected for its size, with r²SCAN's changes of energy in a larger supercell of 128 atoms", "program": "Our DFT code, after the semilocal runs in VASP 6.6.1, with our own scripts for the search, the relaxations and the size correction", "known_error": "As it's run here, against 16 measured levels of s and p elements on a site (13 in Si or Ge), this method was 0.10 eV off on average, or 10% of the gap (42% at worst), and mostly too high, where guessing mid-gap is 31% off. That passed our mark. It gave no value for 2 more. The tests of the method as it's run here weren't blind: the calculation, and our rules for which values count, were refined after results on those cases had been seen, though nothing was fitted to them."}, "values": {"host_band_gap_eV": 2.31, "stable_charges": [0], "transition_levels": []}}}, "agreement": "The functionals r²SCAN, HSE06 and DD-RSH-CAM agree that this defect stays neutral, with no donor or acceptor level. These results aren't independent: the hybrids start from r²SCAN's structures and spins, or from each other's, and try no other charge, and r²SCAN takes HSE06's band edges.", "formation_energy_from_the_elements_in_mid_gap": {"about": "The guest comes from its element at 0 K, and any atom that it replaces returns to its own, so no compound limits their chemical potentials. The Fermi level is in the middle of HSE06's gap, and each method has its own lowest charge there. The elements have r²SCAN's structures and magnetic orders in each method, but for weak moments and moves worth under 0.05 eV, and any change that r²SCAN found in a larger supercell is added in each. Unless it's noted otherwise, the r²SCAN and rev-vdW-DF2 values are VASP's, shifted by our DFT code's difference from it on single points in r²SCAN. The HSE06 value comes from the same code and supercells as its levels, with no dispersion forces. The rev-vdW-DF2 value comes from single points in VASP on r²SCAN's structures and spins, at each charge within 0.5 eV of the lowest in r²SCAN. HSE06's and rev-vdW-DF2's formation energies haven't been checked against measurements. HSE06's value rests on elemental Sc, and a hybrid is poorly suited to a metal with partly filled d bands.", "r²SCAN": {"program": "VASP, shifted towards our DFT code", "charge": 0, "energy_eV": -0.56}, "HSE06": {"program": "our DFT code", "charge": 0, "energy_eV": -0.54, "by_charge_with_fermi_level_at_valence_band_top_eV": {"0": -0.54}}, "rev-vdW-DF2": {"program": "VASP, shifted towards our DFT code", "charge": 0, "energy_eV": -0.41}, "agreement": {"on_the_sign": "they agree", "spread_eV": 0.15, "spread_as_percent_of_the_mean_size": 30}}, "explaining_quantities": {"about": "These are for the first supercell, and the charges that came out stable, except those whose energy is only an estimate. Each functional relaxes from the last one's structure, and stops once it's predicted to gain under 8 meV more (16 in r²SCAN, after its first step), so distances may be a few hundredths of an Å off its own minimum, or still the last one's. One k-point can split bonds that should be equal, by as much as 6% for a soft centre in a narrow gap, and so a splitting of that size doesn't show a real distortion. A guest's move off its site may be false too. Orbitals are Kohn–Sham ones at the supercell's one k-point, which misses the band edges, and count from that functional's own valence-band top with no correction for the cell's charge, so they aren't transition levels. The nearest atoms needn't all be bonded.", "host_band_edges_on_r²SCAN's_structure_with_the_mean_potentials_aligned": {"r²SCAN": {"valence_band_top_eV": 0.0, "conduction_band_bottom_eV": 1.85}, "HSE06": {"valence_band_top_eV": -0.25, "conduction_band_bottom_eV": 2.01}}, "host_static_permittivity_in_r²SCAN_principal_values": [11.4, 11.4, 11.4], "r²SCAN": {"moments_and_shares": "within VASP's atomic spheres", "nearest_atoms_of_the_replaced_atom_Å": {"P": [2.36, 2.36, 2.36, 2.36]}, "by_charge": {"0": {"nearest_atoms_Å": {"P": [2.49, 2.5, 2.52, 2.54]}, "guest_off_its_site_Å": 0.13, "largest_move_of_a_host_atom_Å": 0.21, "the_cell's_moment_μB": 0, "highest_filled_orbital": {"eV": -0.17, "percent_on_the_guest": 5}, "lowest_empty_orbital": {"eV": 2.04, "percent_on_the_guest": 56}}}}, "HSE06": {"moments_and_shares": "Hirshfeld's and Voronoi's, in our DFT code", "nearest_atoms_of_the_replaced_atom_Å": {"P": [2.36, 2.36, 2.36, 2.36]}, "by_charge": {"0": {"nearest_atoms_Å": {"P": [2.48, 2.48, 2.51, 2.51]}, "guest_off_its_site_Å": 0.12, "largest_move_of_a_host_atom_Å": 0.18, "the_cell's_moment_μB": 0, "highest_filled_orbital": {"eV": -0.24, "percent_on_the_guest": 3}, "lowest_empty_orbital": {"eV": 2.54, "percent_on_the_guest": 20}}}}, "DD-RSH-CAM": {"moments_and_shares": "Hirshfeld's and Voronoi's, in our DFT code", "nearest_atoms_of_the_replaced_atom_Å": {"P": [2.36, 2.36, 2.36, 2.36]}, "by_charge": {"0": {"nearest_atoms_Å": {"P": [2.47, 2.47, 2.5, 2.51]}, "guest_off_its_site_Å": 0.12, "largest_move_of_a_host_atom_Å": 0.18, "the_cell's_moment_μB": 0, "highest_filled_orbital": {"eV": -0.23, "percent_on_the_guest": 3}, "lowest_empty_orbital": {"eV": 2.63, "percent_on_the_guest": 14}}}}}, "structure": {"host": {"relaxed_in": "r²SCAN", "relaxed_by": "our DFT code", "cell": {"a": 5.452}, "sites": [["Ga", "4a", 0, 0, 0], ["P", "4c", 0.25, 0.25, 0.25]], "starting_structure": "a measured one from the Crystallography Open Database"}, "defect_in_r²SCAN": {"supercell_vectors_Å": [[-8.178, 0.0, 8.178], [0.0, 8.178, 8.178], [-8.178, 8.178, 0.0]], "the_16_nearest_atoms_from_the_guest_by_charge_Å": {"0": [["P", 1.46, -1.35, -1.5], ["P", -1.51, -1.35, 1.46], ["P", 1.4, 1.56, 1.4], ["P", -1.42, 1.54, -1.42], ["Ga", -0.03, -2.63, 2.74], ["Ga", 2.74, -2.63, -0.02], ["Ga", -0.02, -2.63, -2.78], ["Ga", -2.79, -2.64, -0.02], ["Ga", 2.72, 0.14, 2.72], ["Ga", -2.76, 0.13, -2.75], ["Ga", 2.73, 0.14, -2.77], ["Ga", -2.78, 0.14, 2.73], ["Ga", -0.02, 2.87, 2.71], ["Ga", 2.71, 2.87, -0.02], ["Ga", -2.75, 2.86, -0.02], ["Ga", -0.02, 2.86, -2.75]]}}}, "notes": {"on all the methods": ["Charges from +2 to −2 were calculated, in a supercell of 54 atoms whose images lie 11.6 Å apart. There, at one mean-value k-point, away from Γ, VASP relaxed 26 defect structures with PBEsol, and then, with r²SCAN, the best at each charge that the defect held. A relaxation stops, often at its first step in the second functional, once it is predicted to gain under 4 meV more in the first or 8 meV in the second (16 after its first step), and that gain is counted. One that runs out of steps may have up to 50 meV left. The size correction (after Kumagai and Oba) uses a static permittivity of 11.4. Of the structures in PBEsol, 8 began from random distortions, at charges of 0 and −1. Where PBEsol left other forms near the best there, the lowest few were relaxed in r²SCAN too. That stage found no clearly lower state that is counted.", "An electron that might trap itself beside it wasn't sought.", "Only the nearest neighbours are listed, so longer bonds may be left out.", "Every value leaves out spin–orbit coupling, which in r²SCAN narrows the host's gap by 0.03 eV (1%).", "The host was relaxed with its symmetry kept. On a coarser k-mesh that both codes took, VASP's gap with the supercell's PAW files differs from our DFT code's in HSE06 by +0.000 eV (+0.0%), and in DD-RSH-CAM by +0.011 eV (+0.5%).", "DD-RSH-CAM's share of exact exchange comes from the electronic permittivity in r²SCAN, and wasn't made self-consistent. Fitted to the screening in the random-phase approximation on r²SCAN's bands, its inverse range is 1.25 Å⁻¹.", "The search can still miss a lower structure. In 91 settled defects of a random sample, twelve further random starting structures at each charge that they held lowered the least energy at some Fermi level by over 0.1 eV in 11, in r²SCAN's first supercell. The median of those falls was 0.4 eV (17% of the gap), and the largest 1.9 eV. Counting unstable charges too, 27 of 424 states fell by over 0.1 eV. This record's values include no such further random structures.", "To scale any error here, 0.1 eV is 4.4% of this crystal's gap in HSE06. The tests and other runs of ours that the methods' notes cite mostly used earlier builds of the programs."], "on r²SCAN": ["Aligned by the mean electrostatic potential, HSE06's valence-band top lies 0.25 eV below r²SCAN's, and its conduction-band bottom 0.16 eV above r²SCAN's, whose gap is 1.85 eV with the supercell's settings. Unless it is said below, a deep level stays put while those edges move, so its depth changes by that edge's shift.", "With r²SCAN, VASP also relaxed the states that are stable or nearly so in a larger supercell, of 128 atoms whose images lie 15.4 Å apart, and corrected them likewise. That changed their energies by −0.01 eV at 0 and −0.08 eV at −1. The results include those changes, while the structures are the first cell's. Any other charge takes the change of the nearest one that was repeated. Counting from the valence-band top, the first cell alone gave no level in the gap.", "The defect is neutral at every Fermi level, with no level in the gap. No negative state was found to be stable in the gap (though the crossing (0/−1) lies only 0.04 eV inside the conduction band).", "At a charge of 0, it has 4 P at 2.49 to 2.54 Å, where Ga had 4 P at 2.36 Å.", "Where Sc has a partly filled d or f shell, its levels are less sure, since r²SCAN misplaces such a shell.", "These numbers aren't settled, and are only for information. With the Fermi level at the valence-band top, the formation energy came out at 7.23 eV at a charge of −2.", "With the Fermi level at the valence-band top, the formation energy is 3.37 eV at a charge of +2. By these runs that charge is never stable, and in a larger cell the defect may not keep it.", "The chemical potentials rest on energies at 0 K in r²SCAN, by our DFT code, of the elements, the host and any competing phases, each relaxed within its symmetry and searched for lower magnetic states in small cells. Those phases were picked from lists of known and predicted crystals by earlier calculations and learned potentials' estimates, so one may have been missed. Unmeasured cells that seem to be only the host with a little of the guest weren't counted.", "The formation energy depends only on the difference between the two chemical potentials, and other pairs may give the same."], "on HSE06": ["Our DFT code then relaxed the perfect cell and four of the defect's structures in HSE06, on the same lattice. The perfect cell's atoms hardly moved. The valence-band top is the perfect cell's highest level, moved by HSE06's step from its k-point to the true top, and the gap of 2.3 eV is HSE06's by our DFT code.", "At each structure's end our DFT code searched for a lower electronic state, with the net spin free. The atoms were held in that search, so it can miss a state that is lower only once they have moved. For the states that count it found none more than 0.03 eV lower.", "With r²SCAN, VASP also relaxed the states that are stable or nearly so in a larger supercell, of 128 atoms whose images lie 15.4 Å apart, and corrected them likewise. That changed their energies by −0.01 eV at 0 and −0.08 eV at −1. HSE06 wasn't run in that cell, and its energies at those charges are given the same changes. Any other charge takes the change of the nearest one that was repeated.", "The defect is neutral at every Fermi level, with no level found in the gap. No positive state was found to be stable in the gap. No negative state was found to be stable in the gap (though the crossing (0/−1) lies only 0.11 eV inside the conduction band).", "Counting from the valence-band top, the study from r²SCAN's energies, in the same gap, has no level in the gap.", "At a charge of 0, it has 4 P at 2.48 to 2.51 Å, where Ga had 4 P at 2.36 Å.", "The defect's own relaxation in HSE06 gained 0.01 eV at +2, 0.01 eV at 0, 0.01 eV at −1 and 0.01 eV at −2.", "Where Sc has a partly filled d or f shell, its levels are less sure, since its starting structures and spins come from semilocal functionals, and a hybrid too can misplace such a shell."], "on DD-RSH-CAM": ["Our DFT code then relaxed the perfect cell and four of the defect's structures in DD-RSH-CAM, on the same lattice. The perfect cell's atoms hardly moved. The valence-band top is the perfect cell's highest level, moved by DD-RSH-CAM's step from its k-point to the true top, and the gap of 2.3 eV is DD-RSH-CAM's by our DFT code. DD-RSH-CAM's share of exact exchange falls from 100% at short range to 11% at long range, which is the inverse of the crystal's electronic permittivity, and is half way between at 0.4 Å.", "At each structure's end our DFT code searched for a lower electronic state, with the net spin free. The atoms were held in that search, so it can miss a state that is lower only once they have moved. For the states that count it found none more than 0.03 eV lower.", "With r²SCAN, VASP also relaxed the states that are stable or nearly so in a larger supercell, of 128 atoms whose images lie 15.4 Å apart, and corrected them likewise. That changed their energies by −0.01 eV at 0 and −0.08 eV at −1. DD-RSH-CAM wasn't run in that cell, and its energies at those charges are given the same changes. Any other charge takes the change of the nearest one that was repeated.", "The defect is neutral at every Fermi level, with no level found in the gap. No positive state was found to be stable in the gap. No negative state was found to be stable in the gap (though the crossing (0/−1) lies only 0.11 eV inside the conduction band).", "Counting from the valence-band top, the study from r²SCAN's energies, in HSE06's gap of 2.3 eV, has no level in the gap.", "At a charge of 0, it has 4 P at 2.47 to 2.51 Å, where Ga had 4 P at 2.36 Å.", "The defect's own relaxation in DD-RSH-CAM gained 0.02 eV at +2, 0.02 eV at 0, 0.01 eV at −1 and 0.02 eV at −2.", "Where Sc has a partly filled d or f shell, its levels are less sure, since its starting structures and spins come from semilocal functionals, and a hybrid too can misplace such a shell."]}, "run_times": ["HSE06 single point, with a search for lower states, in our DFT code (54 atoms): 87 s on 8 vCPUs (AMD EPYC).", "HSE06 relaxation, with a search for lower states, in our DFT code, 5 runs (54 atoms): 44 to 602 s each on 8 vCPUs (AMD EPYC, Intel Xeon).", "HSE06 band edges of the host in our DFT code (2 atoms): 6 s on 16 vCPUs (AMD EPYC).", "DD-RSH-CAM single point, with a search for lower states, in our DFT code (54 atoms): 125 s on 8 vCPUs (AMD EPYC).", "DD-RSH-CAM relaxation, with a search for lower states, in our DFT code, 5 runs (54 atoms): 57 to 851 s each on 8 vCPUs (AMD EPYC, Intel Xeon).", "DD-RSH-CAM band edges of the host in our DFT code (2 atoms): 6 s on 16 vCPUs (AMD EPYC).", "HSE06 single point of a reference in our DFT code, 2 runs (2 to 4 atoms): 18 to 23 s each on 8 vCPUs (AMD EPYC).", "r²SCAN single point, with a search for lower states, in our DFT code, 2 runs (54 atoms): 28 to 37 s each on 8 vCPUs (AMD EPYC, Intel Xeon).", "r²SCAN single point of a reference in our DFT code, 2 runs (2 to 4 atoms): 6 to 7 s each on 8 vCPUs (AMD EPYC)."]}